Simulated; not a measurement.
{"formula": "BaNiUS3", "space_group": "Cmcm", "property": "electric field gradients and quadrupole couplings", "method": {"name": "r²SCAN", "program": "our DFT code", "known_error": "In our tests on 74 crystals, none a known magnet or with a U, 83 quadrupole couplings lay typically 10% from the measured ones, but small ones can be far off, and in four salts with nearly degenerate d orbitals Fe's Mössbauer splittings were mostly 1.6 to 3 times too large."}, "notes": ["The gradients are for atoms at rest. Vzz is the tensor's principal value of largest size. A coupling is the size of eQVzz/h, for the isotope's tabulated quadrupole moment Q (Stone, IAEA, INDC(NDS)-0833, 2021). A site's number counts its element's sites in the structure's order.", "Spin–orbit coupling is left out, which can move the gradients at and beside U. In our tests it moved some heavy elements' by next to nothing, and Bi's in Bi₂Se₃ by over half.", "The gradient at Ni is less sure than the known error says. In our repeats of gradients over 0.3 × 10²¹ V/m² that passed our other checks, our DFT code's and VASP's sizes differed by over a quarter at 17 of 48 sites of Ni and 12 of 44 of Ir, against 4% of all others.", "The gradients are those of the magnetic state, whose order, uneven filling of the orbitals or slight distortion can give a site a gradient or an asymmetry that the structure's symmetry forbids. Where it makes a site's atoms differ, the largest is given. An NQR line leaves out the hyperfine field of that order, which would split it.", "The remaining notes are on the crystal's structure and ground state.", "A partly filled 5f shell has several states in r²SCAN, and a calculation can end in one that is up to 0.1 eV per atom above the lowest, with another gap and another ranking of the magnetic orders.", "The ground state's moments on uranium are the spins alone, without the orbital moments that spin–orbit coupling brings. The real moments on uranium, and their order, may be quite different, or they may vanish.", "r²SCAN puts the filled 5f levels of uranium too high and the empty ones too low, so the real gap may be much wider than r²SCAN's.", "The ground state's two gaps alone don't show whether spin–orbit coupling has inverted the bands.", "r²SCAN can choose the wrong magnetic order, or give one to a crystal that really has none."], "caution": "Some of these results are doubtful; see the notes after them.", "values": {"sites": {"Ba": {"Vzz_1e21_V_per_m2": -4.84, "asymmetry": 0.38, "isotope": "137Ba", "quadrupole_coupling_size_MHz": 27.6, "highest_NQR_line_MHz": 14.2}, "Ni": {"Vzz_1e21_V_per_m2": -1.05, "asymmetry": 0.67, "isotope": "61Ni", "quadrupole_coupling_size_MHz": 4.1, "highest_NQR_line_MHz": 2.2}, "U": {"Vzz_1e21_V_per_m2": null}, "S1": {"Vzz_1e21_V_per_m2": 5.53, "asymmetry": 0.84, "Vzz_axis": "along a", "isotope": "33S", "quadrupole_coupling_size_MHz": 9.28, "highest_NQR_line_MHz": 5.16}, "S2": {"Vzz_1e21_V_per_m2": 4.66, "asymmetry": 0.01, "Vzz_axis": "towards a neighbouring Ni", "isotope": "33S", "quadrupole_coupling_size_MHz": 7.82, "highest_NQR_line_MHz": 3.91}}}, "structure": {"cell": {"a": 3.964, "b": 13.505, "c": 10.217}, "sites": [["Ba", "4c", 0, 0.2599, 0.25], ["Ni", "4c", 0, 0.53, 0.25], ["U", "4a", 0, 0, 0], ["S", "4c", 0, 0.9391, 0.25], ["S", "8f", 0, 0.3684, 0.571]], "relaxed_in": "r²SCAN", "starting_structure": "a calculated one from the Alexandria database"}, "ground_state": {"method": "r²SCAN", "program": "our DFT code", "energy_above_hull_meV_per_atom": 0, "magnetic_order": "ferrimagnetic", "kind_of_order_is_decided_in_this_method": false}, "notes_on_the_results": {"notes": ["In 10²¹ V/m², Vzz comes out as +11.2 (asymmetry 0.00) at U. That isn't given as a value, since the f shell may be partly filled, and this calculation can't be relied on for which of its orbitals are filled.", "By Löwdin's projections, S1's p orbital along the axis of Vzz holds 1.50 electrons, and the two across it 1.54 each on average; S2's p orbital along the axis of Vzz holds 1.53 electrons, and the two across it 1.55 each on average. These counts move charge from anions to cations, so they compare only between sites with like neighbours, and to about 0.03 electron. In our tests an imbalance of under 0.2 electron followed the gradient poorly.", "Where the asymmetry is near 1, Vzz's sign and axis say little.", "The remaining notes are on the crystal's structure and ground state.", "The magnetic order is undecided, since the lowest states are too close to rank with confidence.", "The gap depends on the order: in r²SCAN and on the same k-points, another state, with opposed spins and no net moment, has a gap that is 0.19 eV wider."]}, "run_times": {"this_property": ["Our DFT code, r²SCAN single point with electric field gradients (12 atoms, 180 k-points, spin-polarised): 80 s on 16 vCPUs (Intel Xeon).", "Our DFT code, r²SCAN single point (12 atoms, 180 k-points, spin-polarised): 1.9 min on 16 vCPUs (Intel Xeon).", "Together these used 52 vCPU-minutes."]}}